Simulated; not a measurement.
{"formula": "La3Zn8Al3", "space_group": "Immm", "property": "Bader charges", "method": {"name": "r²SCAN, with Bader's analysis of the density", "program": "our DFT code", "known_error": "In our tests on over 100 crystals, our DFT code's and VASP's mean charges of an element differed by 0.01 e in the median, and by about 0.3 e at most, in perchlorates, where our DFT code's match a calculation with all the electrons."}, "notes": ["Sites are numbered by element in the order of the structure's list, and are given only where an element's atoms differ by 0.05 e or more.", "A Bader charge is not an oxidation state: in a salt it's usually smaller, and in an alloy it also counts how the atoms share the space.", "Our own script averages the atoms' charges, and gives any maximum of the density on a bond between two like atoms of a non-metal or metalloid to those atoms.", "Electrons between the atoms, as in an electride, count as an atom's unless the density has a maximum there."], "values": {"mean_charges_e": {"La": 1.39, "Zn": -0.59, "Al": 0.2}, "charges_of_unlike_sites_e": {"La1": 1.44, "La2": 1.36, "Zn1": -0.55, "Zn2": -0.64, "Al1": 0.02, "Al2": 0.29}, "mean_basin_volumes_Å3": {"La": 22.5, "Zn": 19.5, "Al": 17.7}}, "structure": {"cell": {"a": 4.385, "b": 9.638, "c": 13.079}, "sites": [["La", "2a", 0, 0, 0], ["La", "4i", 0, 0, 0.3047], ["Zn", "8l", 0, 0.2756, 0.1386], ["Zn", "8l", 0, 0.3638, 0.3385], ["Al", "2d", 0.5, 0, 0.5], ["Al", "4h", 0, 0.2114, 0.5]], "relaxed_in": "r²SCAN", "starting_structure": "a calculated one from the Alexandria database"}, "ground_state": {"method": "r²SCAN", "program": "our DFT code", "energy_above_hull_meV_per_atom": 60, "magnetic_order": "none"}, "run_times": {"this_property": ["Our DFT code, r²SCAN single point with Bader charges (14 atoms, 324 k-points): 20 s on 16 vCPUs (AMD EPYC)."]}}